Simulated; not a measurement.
{"material": "amorphous SiO₂/largely crystalline HfO₂ with an oxide layer of 50% P and 50% Tc", "family": "dipole layers between amorphous silica and largely crystalline hafnia", "design": {"dopant": "P", "codopant": "Tc", "share": 50}, "added_cations_1e14_per_cm2": {"P": 3.63, "Tc": 3.63}, "method": "Learned potentials made this structure. NEP89 quenched the two films, and PET-MAD relaxed them, and then, with every mass set to 25 u, melted the middle of the stack at 5000 K, held it at 3200 K for 4.5 ps, cooled it to 1400 K in 9 ps and then to 100 K, and relaxed it. r²SCAN at 500 eV (PAW, Γ point, dipole correction) then relaxed it for up to 12 steps, towards 0.12 eV/Å. Atoms tagged 0 stayed where the potentials put them, and those tagged 2 moved as one body. The undoped stacks' and crystalline oxides' values were calculated beforehand in the DFT code, with the same PAW files. A threshold shift is the vacuum step of a blank, which is the same stack with a layer of HfO₂, less this stack's. In trials with P alone, no chain of bonds joined the silica to the hafnia in 3 of 16 cells. The shift of such a cell is that of two separate faces with the oxide between them, and not of a bonded gate stack. In trials with Tc alone, no chain of bonds joined the silica to the hafnia in 8 of 11 cells. The shift of such a cell is that of two separate faces with the oxide between them, and not of a bonded gate stack.", "check_against_measurements": "This method missed its check: for six elements, differences between mean shifts were 0.32 V off, where 0.25 was allowed and predicting no change gives 0.44. That supports a large change's direction, and not its size. The other quantities are unchecked. No measured shift was compared for P. No measured shift was compared for Tc.", "limits": "There is no silicon channel, gate metal or fixed charge, and the layer was put at the interface by hand. The potentials have no explicit long-range electrostatics. PET-MAD's energies favour large dipoles more than r²SCAN's do, so it probably exaggerates differences between layers. The slab's free faces can set its gap. The melt's height is fixed by an assumed volume for each oxide, which the added thickness mostly repeats.", "note": "This is one small glass. Its step scatters from glass to glass by 0.6 to 1.2 V, depending on the layer, so only the mean of many is a prediction. A state's shares are as the DFT code divides it among the atoms, and another division would give other shares.", "zero_of_the_shifts": "The blank only adds HfO₂ to HfO₂, which should shift nothing, yet its vacuum step lies 0.26 ± 0.05 V from that of the stack with no layer, for an unknown cause. So the zero of these shifts is unsure by about that much, and those from the blank were mostly more negative than the measured ones.", "left_out_of_the_mean_because": "the gap was under 0.2 eV", "r2SCAN": {"vacuum_step_hafnia_less_silica_eV": -0.984, "slab_gap_eV": 0.011, "highest_filled_state_shares": {"O": 0.95, "Si": 0.0, "Hf": 0.05, "Tc": 0.0, "P": 0.0}, "lowest_empty_state_shares": {"O": 0.46, "Si": 0.01, "Hf": 0.0, "Tc": 0.52, "P": 0.01}, "threshold_shift_V": -0.292, "largest_force_left_eV_per_angstrom": 0.219, "dopants": {"P": {"effective_coordination_number": 3.89, "oxygen_bond_angstrom": 1.54, "share_of_its_oxygens_on_Si": 0.29, "share_of_its_oxygens_on_Hf": 0.43}, "Tc": {"effective_coordination_number": 3.84, "oxygen_bond_angstrom": 1.729, "share_of_its_oxygens_on_Si": 0.18, "share_of_its_oxygens_on_Hf": 0.29}}, "Si_O_Si_bridges": 45, "oxygens_on_one_Si": 7, "O_O_bonds": 0}, "structure_from_the_learned_potentials": {"cell_angstrom": [10.5, 10.5, 31.0], "elements": "O O O O O O Si O Si Si Si O O O O O Si Si Si O O O O O O Si Si Si O O O Si O O O O Si O O O O Si O O O O Si Si O O Si Si O O Si O O O O O Si Si Si Si O O O Si O O O Si O O Hf O O Hf Hf Hf O O O Hf O O O O Hf O O O Hf O O Hf O O O O Hf O Hf O O Hf O O O O O O Hf Hf Hf O Hf Hf O O O Hf Hf O Hf O O O Hf O Hf O O O O O O O O Hf Hf O O Hf O Tc P P O Tc O O O P Tc O P O O O O O O O O O O O O Tc O O O O O O", "tags": "01000110010010111010110110011101111010000110111101110000110000011010101022221112112112212212212122211122122221112211111112221112121121212122221111111111111111111111111111111111", "positions_angstrom": [[2.609, 7.785, 8.081], [9.419, 7.545, 11.498], [5.663, 5.964, 8.298], [4.306, 8.141, 6.132], [8.296, 1.01, 5.969], [7.196, 8.858, 11.444], [9.263, 1.302, 12.333], [8.242, 5.737, 7.293], [5.286, 4.387, 8.232], [10.068, 1.488, 15.212], [10.488, 8.053, 6.246], [6.395, 3.799, 7.222], [1.399, 2.98, 12.368], [2.153, 3.563, 5.512], [5.15, 3.745, 9.699], [1.14, 9.558, 9.531], [0.095, 3.78, 11.748], [8.825, 5.439, 5.806], [1.26, 8.073, 8.944], [3.838, 4.085, 7.57], [4.038, 1.469, 9.024], [0.24, 5.347, 12.188], [0.274, 1.742, 5.802], [10.043, 0.71, 11.087], [5.358, 10.247, 12.845], [6.728, 1.001, 6.299], [0.624, 3.317, 6.047], [3.783, 10.101, 12.993], [7.77, 7.086, 9.537], [9.086, 9.478, 9.659], [6.477, 1.127, 7.927], [5.345, 0.521, 8.9], [9.325, 2.947, 12.323], [5.955, 0.396, 10.387], [3.884, 2.429, 11.479], [6.797, 8.0, 7.317], [0.99, 3.099, 9.083], [1.538, 8.068, 5.729], [9.853, 0.628, 7.997], [2.889, 5.972, 6.057], [6.051, 10.086, 5.876], [0.336, 6.835, 11.562], [1.029, 1.533, 9.35], [4.785, 4.361, 5.153], [2.968, 0.951, 13.312], [2.464, 3.6, 9.617], [2.877, 2.486, 12.716], [10.41, 0.192, 9.502], [9.567, 6.902, 5.508], [10.479, 3.824, 10.142], [6.602, 10.324, 11.742], [8.391, 8.295, 10.451], [9.976, 4.324, 5.477], [4.895, 9.647, 8.197], [7.15, 6.618, 8.11], [6.222, 2.207, 5.316], [3.5, 6.651, 12.715], [1.172, 6.984, 10.188], [7.487, 4.775, 5.043], [0.604, 3.731, 7.601], [3.409, 4.463, 6.036], [5.507, 8.925, 6.879], [6.265, 3.812, 5.602], [3.824, 2.803, 9.903], [3.215, 9.057, 11.753], [0.049, 7.833, 7.898], [0.956, 1.088, 16.003], [2.859, 7.511, 6.497], [9.867, 3.108, 15.184], [9.984, 9.557, 5.898], [7.703, 0.827, 12.375], [9.77, 0.587, 6.39], [8.772, 3.618, 23.942], [1.779, 8.868, 23.949], [7.022, 10.282, 24.428], [3.522, 1.222, 25.957], [6.98, 2.222, 22.138], [2.741, 8.878, 18.823], [2.124, 3.266, 21.826], [5.274, 2.369, 25.53], [10.316, 4.799, 22.342], [4.601, 3.103, 17.85], [3.528, 8.914, 25.908], [10.397, 0.692, 20.473], [5.957, 2.551, 19.86], [1.775, 6.147, 24.14], [7.025, 6.473, 25.952], [4.652, 5.757, 15.238], [7.024, 5.032, 24.426], [1.775, 3.619, 23.945], [2.848, 2.804, 19.708], [5.277, 3.616, 23.944], [3.523, 10.281, 24.431], [2.588, 0.232, 17.687], [8.774, 8.866, 23.946], [7.154, 5.923, 20.301], [0.025, 6.473, 25.954], [5.272, 0.895, 24.142], [7.024, 1.224, 25.952], [5.188, 5.181, 20.538], [10.489, 6.018, 20.685], [0.224, 5.778, 18.449], [8.773, 2.37, 25.527], [3.525, 3.664, 25.902], [3.4, 7.418, 22.184], [1.776, 7.618, 25.532], [1.774, 0.896, 24.141], [0.023, 1.224, 25.954], [3.526, 6.471, 25.953], [0.358, 2.268, 21.635], [6.567, 7.235, 18.628], [3.574, 4.768, 22.355], [0.024, 10.283, 24.43], [3.524, 5.032, 24.426], [8.644, 8.527, 21.777], [0.02, 7.527, 22.069], [5.323, 3.501, 21.844], [3.385, 6.12, 20.682], [6.75, 7.531, 21.582], [1.57, 8.011, 17.377], [3.794, 2.265, 22.01], [5.275, 7.619, 25.528], [1.774, 2.369, 25.53], [0.023, 8.914, 25.905], [5.069, 8.86, 21.703], [3.434, 9.946, 22.339], [4.18, 7.974, 19.905], [8.774, 0.893, 24.14], [1.757, 8.734, 21.863], [5.272, 8.867, 23.943], [7.068, 0.764, 20.724], [8.723, 9.956, 20.35], [5.275, 6.144, 24.137], [1.644, 9.98, 20.146], [7.022, 8.915, 25.902], [1.716, 7.424, 20.068], [7.024, 3.666, 25.904], [7.041, 9.977, 22.33], [0.021, 3.666, 25.901], [0.024, 5.034, 24.427], [8.775, 7.619, 25.531], [8.775, 6.146, 24.14], [0.044, 10.08, 22.25], [8.815, 3.393, 21.791], [6.905, 9.896, 17.823], [8.249, 3.087, 16.255], [2.752, 7.979, 12.802], [1.551, 1.293, 17.459], [1.291, 5.638, 15.834], [6.116, 8.45, 17.47], [8.754, 1.219, 16.164], [6.918, 2.351, 17.541], [1.253, 7.701, 12.727], [6.062, 3.229, 18.487], [4.42, 5.213, 13.685], [5.442, 10.234, 20.312], [3.144, 3.511, 18.423], [8.828, 7.188, 20.234], [9.992, 0.826, 13.749], [1.732, 4.922, 20.691], [7.15, 4.783, 22.184], [2.236, 2.747, 17.309], [4.375, 8.706, 17.404], [9.582, 7.164, 16.341], [0.444, 1.344, 18.48], [3.065, 4.997, 18.38], [3.495, 3.59, 13.78], [7.156, 3.684, 15.139], [8.759, 1.943, 20.301], [0.536, 6.619, 16.98], [6.601, 7.962, 15.935], [8.838, 4.236, 17.3], [6.591, 4.625, 18.531], [5.802, 4.978, 12.792], [8.844, 4.707, 20.26], [3.2, 8.858, 14.032]]}, "structure_after_r2SCAN": {"cell_angstrom": [10.5, 10.5, 31.0], "elements": "O O O O O O Si O Si Si Si O O O O O Si Si Si O O O O O O Si Si Si O O O Si O O O O Si O O O O Si O O O O Si Si O O Si Si O O Si O O O O O Si Si Si Si O O O Si O O O Si O O Hf O O Hf Hf Hf O O O Hf O O O O Hf O O O Hf O O Hf O O O O Hf O Hf O O Hf O O O O O O Hf Hf Hf O Hf Hf O O O Hf Hf O Hf O O O Hf O Hf O O O O O O O O Hf Hf O O Hf O Tc P P O Tc O O O P Tc O P O O O O O O O O O O O O Tc O O O O O O", "tags": "01000110010010111010110110011101111010000110111101110000110000011010101022221112112112212212212122211122122221112211111112221112121121212122221111111111111111111111111111111111", "positions_angstrom": [[2.609, 7.785, 8.081], [9.384, 7.559, 11.507], [5.663, 5.964, 8.298], [4.306, 8.141, 6.132], [8.296, 1.01, 5.969], [7.162, 8.88, 11.419], [9.157, 1.355, 12.232], [8.242, 5.737, 7.293], [5.286, 4.387, 8.232], [9.687, 1.492, 15.116], [10.488, 8.053, 6.246], [6.395, 3.799, 7.222], [1.34, 2.972, 12.341], [2.153, 3.563, 5.512], [5.144, 3.735, 9.694], [1.135, 9.56, 9.543], [0.051, 3.795, 11.714], [8.825, 5.439, 5.806], [1.258, 8.078, 8.942], [3.838, 4.085, 7.57], [4.012, 1.494, 8.958], [0.208, 5.354, 12.166], [0.274, 1.742, 5.802], [9.97, 0.771, 11.014], [5.313, 10.226, 12.839], [6.728, 1.001, 6.299], [0.624, 3.317, 6.047], [3.74, 10.096, 12.986], [7.759, 7.083, 9.541], [9.084, 9.469, 9.653], [6.477, 1.127, 7.927], [5.313, 0.536, 8.872], [9.249, 2.997, 12.26], [5.848, 0.399, 10.38], [3.836, 2.408, 11.44], [6.797, 8.0, 7.317], [0.989, 3.103, 9.074], [1.538, 8.068, 5.729], [9.853, 0.628, 7.997], [2.889, 5.972, 6.057], [6.051, 10.086, 5.876], [0.297, 6.847, 11.558], [1.045, 1.538, 9.341], [4.785, 4.361, 5.153], [2.916, 0.945, 13.282], [2.451, 3.627, 9.612], [2.818, 2.47, 12.663], [10.408, 0.196, 9.486], [9.567, 6.902, 5.508], [10.461, 3.828, 10.113], [6.533, 10.331, 11.708], [8.366, 8.304, 10.444], [9.976, 4.324, 5.477], [4.895, 9.647, 8.197], [7.15, 6.618, 8.11], [6.222, 2.207, 5.316], [3.417, 6.632, 12.83], [1.162, 7.005, 10.203], [7.487, 4.775, 5.043], [0.604, 3.731, 7.601], [3.409, 4.463, 6.036], [5.507, 8.925, 6.879], [6.265, 3.812, 5.602], [3.806, 2.809, 9.868], [3.183, 9.014, 11.768], [0.049, 7.833, 7.898], [0.536, 1.096, 15.936], [2.859, 7.511, 6.497], [9.421, 3.122, 15.11], [9.984, 9.557, 5.898], [7.601, 0.892, 12.279], [9.77, 0.587, 6.39], [8.2, 3.516, 23.67], [1.207, 8.767, 23.677], [6.45, 10.181, 24.155], [2.95, 1.121, 25.684], [6.361, 2.097, 21.778], [2.312, 8.892, 18.647], [1.493, 3.222, 21.596], [4.702, 2.268, 25.258], [9.791, 4.666, 22.054], [4.13, 3.238, 17.5], [2.956, 8.812, 25.635], [9.842, 0.588, 20.242], [5.466, 2.459, 19.454], [1.203, 6.045, 23.867], [6.453, 6.372, 25.679], [4.862, 5.643, 15.144], [6.452, 4.931, 24.154], [1.203, 3.518, 23.673], [2.587, 2.887, 19.508], [4.705, 3.514, 23.671], [2.951, 10.18, 24.158], [2.181, 0.317, 17.613], [8.202, 8.765, 23.673], [6.612, 5.829, 20.086], [-0.546, 6.372, 25.682], [4.701, 0.794, 23.87], [6.452, 1.122, 25.68], [4.647, 5.057, 20.236], [9.93, 5.914, 20.397], [-0.328, 5.787, 18.07], [8.201, 2.269, 25.255], [2.953, 3.563, 25.629], [2.852, 7.312, 21.934], [1.204, 7.516, 25.259], [1.202, 0.795, 23.869], [-0.548, 1.123, 25.682], [2.954, 6.37, 25.68], [-0.213, 2.149, 21.408], [6.114, 7.366, 18.418], [3.0, 4.686, 22.06], [-0.548, 10.182, 24.158], [2.952, 4.931, 24.153], [8.102, 8.434, 21.534], [-0.534, 7.388, 21.809], [4.73, 3.359, 21.563], [2.836, 6.01, 20.381], [6.2, 7.418, 21.354], [1.298, 7.969, 17.123], [3.151, 2.173, 21.852], [4.703, 7.517, 25.255], [1.202, 2.268, 25.257], [-0.549, 8.813, 25.633], [4.549, 8.746, 21.468], [2.862, 9.821, 22.051], [3.685, 7.846, 19.67], [8.202, 0.792, 23.867], [1.152, 8.606, 21.602], [4.7, 8.766, 23.67], [6.508, 0.615, 20.357], [8.203, 9.831, 20.091], [4.703, 6.043, 23.865], [1.086, 9.896, 19.918], [6.45, 8.814, 25.63], [1.203, 7.364, 19.813], [6.452, 3.565, 25.631], [6.48, 9.872, 22.021], [-0.551, 3.564, 25.628], [-0.548, 4.932, 24.155], [8.203, 7.517, 25.258], [8.203, 6.044, 23.867], [-0.538, 9.945, 21.993], [8.243, 3.274, 21.517], [6.51, 10.169, 18.072], [7.613, 3.04, 15.763], [2.69, 7.983, 12.846], [1.124, 1.348, 17.371], [1.129, 5.549, 15.642], [5.773, 8.75, 17.439], [8.274, 1.2, 15.883], [6.399, 2.431, 17.11], [1.201, 7.703, 12.746], [5.575, 3.248, 18.163], [4.423, 5.172, 13.61], [4.785, 10.158, 20.08], [2.714, 3.592, 18.196], [8.271, 7.09, 19.994], [9.832, 0.859, 13.651], [1.156, 4.825, 20.363], [6.573, 4.661, 21.901], [1.749, 2.816, 17.164], [4.043, 8.962, 17.292], [9.477, 7.192, 15.787], [0.001, 1.416, 18.369], [2.577, 5.077, 18.15], [3.452, 3.599, 13.719], [6.613, 3.202, 14.435], [8.208, 1.829, 20.036], [0.273, 6.582, 16.663], [6.359, 8.486, 15.885], [7.797, 4.546, 16.456], [6.154, 4.623, 18.258], [5.66, 5.025, 12.511], [8.3, 4.6, 19.996], [3.136, 8.884, 14.053]]}, "run_times": ["melt and quench of 2 cells with the learned potential PET-MAD, 64 runs (176 atoms): 3,109 to 8,227 s each on 4 vCPUs (AMD EPYC, Intel Xeon).", "r²SCAN relaxation, 126 runs (176 atoms): 161 to 2,006 s each on 16 vCPUs (AMD EPYC, Intel Xeon).", "HSE06 single point, 3 runs (176 atoms): 823 to 1,023 s each on 16 vCPUs (AMD EPYC)."]}